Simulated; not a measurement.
{"formula": "Zr3NiO", "space_group": "Cmcm", "property": "surface energy and work function", "of": {"face": "(0 0 1)", "termination": "half a plane of O, with Zr at 0.52 Å beneath it as cut"}, "method": {"name": "r²SCAN on a slab", "program": "dft", "known_error": "In our r²SCAN tests, work functions were 0.2 eV too low on average and up to 0.7 (37 faces of 16 crystals), and five elements' mean surface energies within 21% of measurement; compounds' are untested."}, "notes": ["The slab has no spin, so any moment that Ni would take up at the face is left out.", "The surface stress is rough: in our test on one face of a metal, it went from 0.8 to 1.9 N/m with the mesh and the thickness.", "The cut leaves half of one plane on each side, and a face that ends in a whole plane can have very different values.", "The cut breaks 38.4 Zr–Zr (3.14 to 3.28 Å), 16.4 Zr–O (2.29 to 2.31 Å) and 11.0 Zr–Ni (3.02 Å) bonds per nm², for the two new faces together.", "The slab is bare and stoichiometric. A learned potential (PET-OMat) chose its cut and starting positions, from which r²SCAN relaxed it. A reconstruction may have been missed, and no other thickness was tried."], "structure": {"cell": {"a": 3.334, "b": 10.944, "c": 8.79}, "sites": [["Zr", "4c", 0, 0.0658, 0.25], ["Zr", "8f", 0, 0.3649, 0.0595], ["Ni", "4c", 0, 0.7558, 0.25], ["O", "4a", 0, 0, 0]], "relaxed_in": "r²SCAN", "starting_structure": "a calculated one from the Materials Project", "slab": {"atoms": 40, "thickness_A": 17.6, "surface_cell": {"a": 3.33, "b": 10.94, "gamma": 90.0}}}, "values": {"surface_energy_J_per_m2": 1.87, "work_function_eV": 3.13, "tensile_surface_stress_averaged_over_directions_N_per_m": 0.1, "outer_atoms_move_out_from_slab_middle_A": {"O": -0.25}}, "ground_state": {"method": "r²SCAN", "program": "dft", "energy_above_hull_meV_per_atom": 0, "magnetic_order": "none"}, "notes_on_the_results": {"notes": ["Another cut of this face gives 1.86 J/m², as the mean of its two sides."]}, "run_times": {"this_property": ["The learned potential PET-OMat, first guess at the structure, which DFT may not use (10 atoms): 9 s on 4 vCPUs (AMD EPYC).", "The learned potential PET-OMat, screening and relaxations of candidate slabs, 3 runs (at most 112 atoms): from 30 s (1 face) to 2.6 min (14 faces) on 16 vCPUs, summing to 4.4 min.", "r²SCAN relaxation in a fixed cell, 6 runs (cell with vacuum): from 61 s (30 atoms, 55 k-points, 5 steps) to 4.4 min (60 atoms, 22 k-points, 6 steps) on 16 vCPUs (AMD EPYC), summing to 14 min.", "r²SCAN single point, 12 runs: from 27 s (10 atoms, 1,360 k-points) to 3.1 min (60 atoms, 51 k-points, cell with vacuum) on 16 vCPUs (AMD EPYC), summing to 15 min.", "Together these used 8.8 vCPU-hours.", "These runs were for 6 cuts of its faces together."]}}